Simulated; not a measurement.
{"formula": "RbFePuS3", "space_group": "P2_1/m", "property": "Bader charges", "method": {"name": "r²SCAN+rVV10, with Bader's analysis of the density", "program": "our DFT code", "known_error": "In our tests on over 100 crystals, our DFT code's and VASP's mean charges of an element differed by 0.01 e in the median, and by about 0.3 e at most, in perchlorates, where our DFT code's match a calculation with all the electrons."}, "notes": ["Sites are numbered by element in the order of the structure's list, and are given only where an element's atoms differ by 0.05 e or more.", "A Bader charge is not an oxidation state: in a salt it's usually smaller, and in an alloy it also counts how the atoms share the space.", "Our own script averages the atoms' charges, and gives any maximum of the density on a bond between two like atoms of a non-metal or metalloid to those atoms.", "Electrons between the atoms, as in an electride, count as an atom's unless the density has a maximum there.", "The values leave out spin–orbit coupling.", "The remaining notes are on the crystal's structure and ground state.", "A partly filled 5f shell has several states in r²SCAN, and a calculation can end in one that is up to 0.1 eV per atom above the lowest, with another gap and another ranking of the magnetic orders.", "r²SCAN puts the filled 5f levels of plutonium too high and the empty ones too low, which can close a gap, and then makes its magnetic order unreliable.", "r²SCAN+rVV10 can give a metal moments that are too large, or that the real one lacks, and can choose the wrong order.", "r²SCAN puts the magnetic metals Cr, Fe and Co too low in energy beside many of their compounds, so this crystal's energy above the hull may be too high."], "caution": "The crystal's structure or ground state is in some doubt; see the notes after the results.", "structure": {"cell": {"a": 9.122, "b": 3.982, "c": 9.297, "beta": 107.78}, "sites": [["Rb", "2e", 0.1988, 0.25, 0.2283], ["Fe", "2e", 0.0713, 0.25, 0.5884], ["Pu", "2e", 0.6666, 0.25, 0.1578], ["S", "2e", 0.1214, 0.25, 0.8446], ["S", "2e", 0.5422, 0.25, 0.8468], ["S", "2e", 0.8068, 0.25, 0.4731]], "relaxed_in": "r²SCAN+rVV10", "starting_structure": "a calculated one from the Alexandria database"}, "values": {"mean_charges_e": {"Rb": 0.83, "Fe": 0.91, "Pu": 1.82, "S": -1.19}, "charges_of_unlike_sites_e": {"S1": -1.19, "S2": -1.23, "S3": -1.13}, "mean_basin_volumes_Å3": {"Rb": 27.4, "Fe": 12.6, "Pu": 20.0, "S": 31.4}}, "ground_state": {"method": "r²SCAN+rVV10", "program": "our DFT code", "energy_above_hull_meV_per_atom": 37, "magnetic_order": "ferrimagnetic", "kind_of_order_is_decided_in_this_method": false}, "notes_on_the_results": {"notes": ["The basins leave out 4% of the cell, where the density is under 0.001 electrons per bohr³.", "The remaining notes are on the crystal's structure and ground state.", "The ground state's moments on plutonium are the spins alone, without the orbital moments that spin–orbit coupling brings. The real moments on plutonium, and their order, may be quite different, or they may vanish.", "The magnetic order is undecided, since the lowest states are too close to rank with confidence.", "The ground state's bands, in r²SCAN+rVV10, touch or overlap only slightly, and that functional can close a real gap.", "Spin–orbit coupling takes the ground state's density of states at the Fermi level from 0.12 to 0.15 per eV per atom."]}, "run_times": {"this_property": ["Our DFT code, r²SCAN+rVV10 single point with Bader charges (12 atoms, 288 k-points, spin-polarised): 2.4 min on 16 vCPUs (Intel Xeon)."]}}